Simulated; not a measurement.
{"formula": "Co3O4", "space_group": "Fd-3m", "property": "relaxed structure and ground state", "method": {"name": "revPBE", "program": "dft", "in_general": "The crystal is relaxed with density functional theory in a plane-wave PAW code, using revPBE, a GGA functional, with spin. DFT starts from a learned potential's guess (PET-MAD or PET-OMat) where that lies near the starting structure, and from the starting structure too where the guess goes far. A few collinear magnetic orders are tried wherever a moment survives, and the relaxation keeps the starting symmetry unless such an order lowers it. All this is at 0 K, for perfectly ordered crystals, without zero-point energy, spin–orbit coupling, a Hubbard U or long-range dispersion forces."}, "structure": {"origin_choice": 2, "cell": {"a": 8.161}, "sites": [["Co", "8a", 0.125, 0.125, 0.125], ["Co", "16d", 0.5, 0.5, 0.5], ["O", "32e", 0.263, 0.263, 0.263]], "relaxed_in": "revPBE", "starting_structure": "a measured one from the Crystallography Open Database", "before_relaxation": {"space_group": "Fd-3m", "origin_choice": 2, "cell": {"a": 8.082}, "sites": [["Co", "8a", 0.125, 0.125, 0.125], ["Co", "16d", 0.5, 0.5, 0.5], ["O", "32e", 0.2627, 0.2627, 0.2627]]}}, "values": {"volume_Å3_per_atom": 9.71, "density_g_per_cm3": 5.88, "formation_energy_eV_per_atom": -0.883, "band_gap_eV": 0.41, "least_direct_gap_eV": 0.41, "magnetic_order": "antiferromagnetic", "net_spin_moment_μB_per_formula_unit": 0.0, "largest_atomic_spin_moment_μB": 2.18}, "measured": ["Measured at 301 K: a = 8.082 Å (Physics and Chemistry of Minerals 17, 168, 1990; COD 9005887). The relaxed volume is 3.0% larger. In the measured cell, the relaxed fractional coordinates put every atom within 0.01 Å of its measured place."], "notes_on_the_results": {"notes": ["Relaxed Co₃O₄: space group Fd-3m, 14 atoms in the primitive cell, 9.71 Å³ per atom, 5.88 g/cm³", "Neighbours: Co1 has 4 O at 1.95 Å [CoO₄ tetrahedron]. Co2 has 6 O at 1.94 Å [CoO₆ octahedron, angles 84 to 96°]. O has 4 Co (3 at 1.94 and 1 at 1.95 Å). The shortest Co–Co distance is 2.89 Å.", "Formation energy: −0.883 eV per atom, from ferromagnetic hcp Co (space group P6_3/mmc) and O₂ molecules.", "Magnetism: antiferromagnetic, with no net moment. Spins are opposed in all of the Co1–Co1 pairs at 3.53 Å. The spins form alternating (100) layers, 2.0 Å apart. The moments within atomic spheres, whose radii are about 0.4 of each atom's shortest bond and so grow with it, are Co1 ±2.18, O ±0.05 μB.", "This is the lowest state found from 11 collinear starts. On the structure relaxed from parallel spins, rougher runs with fewer k-points give the states these energies in meV per magnetic atom, by the share of Co1–Co1 pairs that are opposed: this order (all at 3.53 Å), −24; 3/4 at 3.53 Å, −19.9; half at 3.53 Å, −13.0; parallel, 0. With the full k-points, and relaxed only where that promised a gain, this state lies 24 meV per magnetic atom below parallel spins. Relaxing this order promised next to no gain, so its structure is the one to which the parallel start relaxed. The list leaves out further states, from +4.3 up. The atoms that count as magnetic here are 1/3 of the Co.", "Band gap (revPBE): 0.41 eV, direct, at X."]}, "run_times": {"this_calculation": ["revPBE single point, 17 runs: from 2 s (14 atoms, 5×5×5 k-mesh, light settings) to 2.8 min (14 atoms, 5×5×5 k-mesh, spin-polarised, light settings) on 4 vCPUs, summing to 9.7 min.", "revPBE relaxation (14 atoms, 5×5×5 k-mesh, spin-polarised, 7 steps): 41 s on 4 vCPUs (Intel Xeon).", "revPBE single point with band energies, 2 runs (14 atoms, 7×7×7 k-mesh, spin-polarised): 27 s (bands at 46 k-points) and 35 s (bands at 4 k-points) on 4 vCPUs.", "Together these used 46 vCPU-minutes."]}}